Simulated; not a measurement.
{"formula": "CsMgVI6", "space_group": "C2", "property": "effective masses", "method": {"name": "r²SCAN+U+rVV10 without spin–orbit coupling or phonons, as the bare bands' conductivity masses, averaged over each edge's carriers at 300 K", "program": "The DFT code and BoltzTraP2 26.3.1"}, "notes": ["A carrier's mass is the harmonic mean over directions.", "The distance to the next band is the least at one k-point, among the states within 0.1 eV of the edge.", "A density-of-states mass is that of one band with both spins which would hold as many carriers.", "Spin–orbit coupling on its heavy atoms can change the masses markedly.", "The moments are held in their order, which a real crystal may have lost at 300 K. Another order, even of nearly the same energy, can halve or double a heavy mass.", "Values are capped at 50 mₑ. A heavier mass is only rough, and the interpolation's noise can make it far too light.", "These masses can depend strongly on the U, and with the same U two codes differed by a quarter in one of our tests. Real carriers in such a crystal may hop as small polarons, which are left out.", "Coordinates of k are in the reciprocal axes of the conventional cell.", "The remaining notes are on the crystal's structure and ground state.", "The crystal's structure is within 0.1 Å of space group P312.", "In our tests on five chlorides and bromides, the gap in r²SCAN with a U was up to 1.5 eV too narrow.", "With spin–orbit coupling a gap in r²SCAN+U+rVV10 is usually too narrow, so it needn't be nearer the real one than the gap without.", "r²SCAN+U+rVV10 can choose the wrong magnetic order, or give one to a crystal that really has none.", "With a U, an order of the d orbitals can distort a crystal far more than it really does."], "caution": "Some of these results are doubtful; see the notes after them.", "structure": {"cell": {"a": 7.301, "b": 12.646, "c": 8.626, "beta": 90.37}, "sites": [["Cs", "2a", 0, 0, 0], ["Mg", "2b", 0, 0.3324, 0.5], ["V", "2b", 0, 0.6681, 0.5], ["I", "4c", 0.1327, 0.5052, 0.6897], ["I", "4c", 0.1727, 0.8144, 0.6884], ["I", "4c", 0.1893, 0.1778, 0.6882]], "relaxed_in": "r²SCAN+U+rVV10 (U = 1 eV on V)", "starting_structure": "a calculated one from the Alexandria database"}, "values": {"electron_mass_mₑ": 5.0, "electron_masses_by_direction_mₑ": {"at 2° from the normal to the bc plane": 2.7, "along b": 4.6, "at 2° from c": "over 50"}, "electron_density_of_states_mass_mₑ": 2.9, "effective_density_of_conduction_states_at_300_K_per_cm3": 1.3e+20, "conduction_bottom_at": "zone-boundary point k = (0, 1, 0)", "distance_to_the_next_conduction_band_of_its_spin_eV": 1.04, "distance_to_the_conduction_bottom_of_the_other_spin_eV": 1.34, "hole_mass_mₑ": 2.0, "hole_masses_by_direction_mₑ": {"along a": 0.86, "along b": 3.5, "along c": 41}, "hole_density_of_states_mass_mₑ": 1.9, "effective_density_of_valence_states_at_300_K_per_cm3": 6.5e+19, "valence_top_at": "Γ", "distance_to_the_next_valence_band_of_its_spin_eV": 0.09, "distance_to_the_valence_top_of_the_other_spin_eV": 0.12}, "ground_state": {"method": "r²SCAN+U+rVV10", "program": "dft", "energy_above_hull_meV_per_atom": 67, "magnetic_order": "ferromagnetic", "kind_of_order_is_decided_in_this_method": false}, "notes_on_the_results": {"notes": ["Electrons, whose edge lies at the zone-boundary point k = (0, 1, 0): 2.68 mₑ at 2° from the normal to the bc plane, 4.57 along b and 83 at 2° from c, with a harmonic mean of 4.96. Their density-of-states mass, that of one band with both spins which would hold as many carriers as all their valleys do, is 2.92 mₑ. At the edge's own wavevector, the next band of its spin lies 1.23 eV higher. Among the states within 0.1 eV of the edge, that vertical distance falls to about 1.04 eV. The other spin's edge lies about 1.34 eV higher.", "The gap of these bands, 0.95 eV, is well under HSE06's, 1.84, but HSE06 can overstate the gaps of such compounds, so either may be the nearer.", "The remaining notes are on the crystal's structure and ground state.", "The crystal's relaxation began in space group P312 with 9 atoms in the primitive cell, and didn't keep that symmetry.", "The magnetic order is undecided, since the lowest states are too close to rank with confidence. The spins lie 7.3 Å or more apart and hardly couple, so they would be paramagnetic at all but the lowest temperatures."], "on_the_method": {"known_error": "We have no test on magnets or on bands as narrow as its electrons', whose masses depend strongly on the functional and the U, and whose real carriers often hop as small polarons."}}, "run_times": {"this_property": ["r²SCAN+U+rVV10 single point with band energies, 5 runs (9 atoms, 108 k-points, spin-polarised): from 34 s (bands at 46 k-points) to 2.4 min (bands at 320 k-points) on 16 vCPUs (Intel Xeon), summing to 6.8 min.", "BoltzTraP2, band interpolation and Boltzmann transport (9 atoms, 9 bands, 442 irreducible k-points): 5 s on 4 vCPUs (AMD EPYC).", "Together these used 1.8 vCPU-hours."]}}